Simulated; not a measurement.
{"formula": "Sr2(NO3)(OH)3", "space_group": "P-62m", "property": "point defect", "of": {"defect": "F on O's site", "site_is_one_of": [["O", "3f", 0.8102, 0, 0], ["O", "3g", 0.4543, 0, 0.5]]}, "method": {"name": "DD-RSH-CAM supercell at one k-point, with the atoms held where r²SCAN left them after a search in PBEsol, and corrected for its size", "program": "VASP 6.6.1, with our DFT code for the band gap and the permittivities, and pydefect 0.10.1 for the correction", "known_error": "Seventeen donors' levels were 0.19 eV from measured ones on average, but the six deeper than 0.1 eV were 0.4 off and the worst 1.7."}, "notes": ["Charges from +1 to −1 were calculated, in a supercell of 72 atoms whose images lie 9.7 Å apart. There, at one mean-value k-point, away from Γ, VASP relaxed twelve defect structures with PBEsol, and then, with r²SCAN, the best at each charge that the defect held. A relaxation stops, often at its first step in the second functional, once it is predicted to gain under 4 meV more in the first or 8 meV in the second, and that gain is counted. One that runs out of steps may have up to 50 meV left. The size correction (after Kumagai and Oba) uses a static permittivity of 7.8 to 8.8 by axis.", "VASP then ran DD-RSH-CAM on four of the defect's structures and on the perfect cell, with the atoms held. Those are the states that were stable in r²SCAN or might become so, and the hybrid hasn't tested any other charge. The valence-band top is the perfect cell's highest level, moved by r²SCAN's step from its k-point to the true top, and the gap of 7.5 eV is DD-RSH-CAM's by our DFT code. DD-RSH-CAM's share of exact exchange falls from 100% at short range to 37% at long range, which is the inverse of the crystal's electronic permittivity, and is half way between at 0.3 Å.", "Only the nearest neighbours are listed, so longer bonds may be left out.", "The remaining notes are on the crystal's structure and ground state.", "The gap in r²SCAN is typically 20 to 30% too narrow, by our tests."], "caution": "Some of these results are doubtful; see the notes after them.", "structure": {"cell": {"a": 6.596, "c": 3.555}, "sites": [["Sr", "2c", "1/3", "2/3", 0], ["N", "1a", 0, 0, 0], ["H", "3g", 0.3082, 0, 0.5], ["O", "3f", 0.8102, 0, 0], ["O", "3g", 0.4543, 0, 0.5]], "relaxed_in": "r²SCAN", "starting_structure": "a measured one from the Crystallography Open Database"}, "values": {"host_band_gap_eV": 7.53, "stable_charges": [1, 0, -1], "transition_levels": [{"charges": "+1/0", "above_valence_band_eV": 2.65, "below_conduction_band_eV": 4.88}, {"charges": "0/-1", "above_valence_band_eV": 3.56, "below_conduction_band_eV": 3.97}]}, "ground_state": {"method": "r²SCAN", "program": "our DFT code", "energy_above_hull_meV_per_atom": 0, "magnetic_order": "none"}, "notes_on_the_results": {"notes": ["As the Fermi level rises through the gap, the defect's charge goes from +1 to 0, then −1. (+1/0) lies 2.65 eV above the valence-band top and 4.88 eV below the conduction-band bottom. (0/−1) lies 3.56 eV above the valence-band top and 3.97 eV below the conduction-band bottom.", "Counting from the valence-band top, the study from r²SCAN's energies, in HSE06's gap of 4.7 eV, has (+1/0) unsettled at 0.27 eV; (0/−1) at 2.84 eV. That puts (0/−1) 1.91 eV below HSE06's conduction-band bottom. That study's energy at a charge of 0 isn't plain r²SCAN's, whose self-interaction tends to spread a carrier. The trapped hole's energy is taken from its orbital, as calculated in the same structure without that carrier.", "At a charge of +1, it has 1 N at 1.53 Å, where O had 1 N at 1.25 Å, and lies 0.3 Å off the site. At a charge of 0, with one unpaired electron and 86% of the atoms' spin on one N and two O, it has 1 N at 1.99 Å, 2 H at 2.28 Å and 2 Sr at 2.51 Å, where O had 1 N at 1.25 Å, and lies 0.4 Å off the site. At a charge of −1, it has 2 Sr at 2.37 Å, 4 H at 2.40 to 2.51 Å, 1 N at 2.41 Å and 4 O at 2.75 Å, where O had 1 N at 1.25 Å, 4 O at 2.17 to 2.94 Å and 4 H at 2.51 Å, and lies 0.5 Å off the site, and one N atom has moved 0.7 Å away from the defect's site.", "At a charge of +1, DD-RSH-CAM leaves a force of 2.8 eV/Å, net of any in the perfect cell, on an atom, so that state might gain up to some tenths of an eV by relaxing. With self-interaction taken out, the study in r²SCAN traps a hole 2.84 eV from the valence-band top, at a charge of 0. Methods can differ by half an eV or more on such a carrier, even on one structure.", "It didn't settle on every site, so a lower one may have been missed.", "In the study in r²SCAN, the last hole at a charge of +1 is bound hardly more deeply, if at all, than one that traps itself in the perfect crystal, which gains 0.91 eV with its self-interaction avoided. So it may belong or pass to the host, and that charge may not be stable. In our tests on nine oxides of Zn, Cd or main-group metals, DD-RSH-CAM's gap was always wider than the measured one, by 0.7 eV on average. So this gap may be too wide, and levels may lie nearer one edge or both than is given."]}, "run_times": {"this_property": ["Our DFT code, r²SCAN DFPT permittivity and Born charges with their ground state (12 atoms, 112 k-points, further k-points of its own for the field's response): 10 s on 16 vCPUs (AMD EPYC).", "Our DFT code, RPA@r²SCAN dielectric matrix at one q-point with its ground state (12 atoms, 12 k-points, 1,203 empty bands, 150 eV screening cutoff): 18 s on 16 vCPUs (AMD EPYC).", "Our DFT code, DD-RSH-CAM single point (12 atoms, 54 k-points): 16 s on 16 vCPUs (Intel Xeon).", "Our DFT code, DD-RSH-CAM's screened stand-in single point with band energies (12 atoms, 54 k-points, bands at 2 k-points): 25 s on 16 vCPUs (Intel Xeon).", "Our DFT code, r²SCAN single point (12 atoms, 112 k-points): 6 s on 4 vCPUs (AMD EPYC).", "Our DFT code, HSE06 single point with band energies (12 atoms, 54 k-points, bands at 2 k-points): 23 s on 16 vCPUs (AMD EPYC).", "Our DFT code, r²SCAN single point with band energies (12 atoms, 200 k-points, bands at 4 k-points): 7 s on 4 vCPUs (AMD EPYC).", "Our DFT code, r²SCAN DFPT Γ-point phonons, permittivity and Born charges with their ground state (12 atoms, 112 k-points, further k-points of its own for the field's response): 17 s on 16 vCPUs (AMD EPYC).", "pydefect, finite-size charge corrections, 18 runs: 2 to 4 s each on 4 vCPUs, summing to 45 s.", "Its runs, timed or not, include those on the perfect crystal, and the semilocal search for the defect's structures."]}}